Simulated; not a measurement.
{"formula": "ZnMoF6", "space_group": "C2/m", "property": "band gap", "method": {"name": "HSE06, without phonons or spin–orbit coupling", "program": "dft", "known_error": "In our one test on a magnet of a 4d or 5d metal HSE06's gap was about 2 eV wider than the measured one, and in 44 magnetic insulators of 3d metals it missed by 0.7 eV on average."}, "notes": ["Those differ slightly, which adds to the error of any difference between the runs, and can by itself fail a check.", "The least direct gap is taken within one spin.", "An atomic sphere holds only a third to three quarters of a 4d or 5d ion's spin.", "Coordinates of k are in the reciprocal axes of the conventional cell.", "The remaining notes are on the crystal's structure and ground state.", "The gap in r²SCAN+U may be too narrow, but a U on Mo or W can also open a gap in a crystal that is really a metal.", "r²SCAN+U can choose the wrong magnetic order, or give one to a crystal that really has none.", "With a U, an order of the d orbitals can distort a crystal far more than it really does."], "caution": "The crystal's structure or ground state is in some doubt; see the notes after the results.", "structure": {"cell": {"a": 9.192, "b": 5.623, "c": 5.355, "beta": 124.73}, "sites": [["Zn", "2a", 0, 0, 0], ["Mo", "2d", 0, 0.5, 0.5], ["F", "4i", 0.248, 0, 0.1296], ["F", "8j", 0.0586, 0.2558, 0.3147]], "relaxed_in": "r²SCAN+U (U = 2.7 eV on Mo)", "starting_structure": "a calculated one from the Open Quantum Materials Database"}, "values": {"band_gap_eV": 2.22, "gap_type": "indirect, but nearly direct", "valence_top_at": "zone-boundary point k = (1, 0, 0)", "conduction_bottom_at": "zone-boundary point k = (0, 0, 0.5)", "least_direct_gap_eV": 2.25, "least_direct_gap_at": "zone-boundary point k = (1, 0, 0)", "sizes_of_the_largest_moments_within_atomic_spheres_μB": {"Mo": 1.1}}, "ground_state": {"method": "r²SCAN+U", "program": "dft", "energy_above_hull_meV_per_atom": 0, "band_gap_eV": 1.87, "magnetic_order": "ferromagnetic", "kind_of_order_is_decided_in_this_method": false}, "notes_on_the_results": {"notes": ["Both edges belong to the majority spin.", "The remaining notes are on the crystal's structure and ground state.", "The crystal's relaxation moved far from the starting structure.", "The crystal's relaxation began in space group Fm-3m with 8 atoms in the primitive cell, and didn't keep that symmetry.", "The magnetic order is undecided, since the lowest states are too close to rank with confidence.", "The gap depends on the order: in r²SCAN+U and on the same k-points, another state, with opposed spins and no net moment, has a gap that is 0.15 eV wider."]}, "run_times": {"this_property": ["HSE06 single point (8 atoms, 4×4×4 k-mesh, spin-polarised): 26 s on 16 vCPUs (AMD EPYC).", "PBEsol+U single point, 2 runs (8 atoms, 3×3×3 k-mesh, spin-polarised): 4 to 5 s each on 4 vCPUs (AMD EPYC).", "PBEsol+U search for the lowest filling of the orbitals (8 atoms, 3×3×3 k-mesh, spin-polarised, light settings): 15 s on 4 vCPUs (AMD EPYC).", "HSE06 single point (8 atoms, 4×4×4 k-mesh, spin-polarised): 49 s on 16 vCPUs (AMD EPYC).", "Together these used 22 vCPU-minutes."]}}